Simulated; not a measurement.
{"material": "amorphous Ge₁₂Sb₁₁Te₇₂Se₅", "nominal_atomic_percent": {"Ge": 12.0, "Sb": 11.0, "Se": 5.0, "Te": 72.0}, "how_its_cells_were_made": "A learned potential (a NEP) cooled 6 melts of about 100 atoms (starting temperature 1200 K) at 0.7 K/ps, under 0.3 GPa, and another, PET-MAD, annealed them. VASP, in r²SCAN+rVV10 without spin, then relaxed each glass's atoms and volume at 0 K. The melts were cooled under a load, which was chosen to bring six trial glasses near their measured densities. So fast a quench leaves more disorder than a real glass has, and the composition may really crystallise or unmix.", "cell": "Number 4 of 6. One cell's values scatter about the glass's.", "atoms_in_the_cell": {"Ge": 12, "Sb": 12, "Se": 5, "Te": 73}, "structure": {"method": "A learned potential's quench, last relaxed in r²SCAN+rVV10 by our DFT code.", "cubic_cell_side_angstrom": 15.262, "positions_angstrom": {"Ge": [[11.98, 6.6, 5.42], [6.89, 14.31, 14.67], [6.73, 0.68, 6.42], [9.49, 6.05, 1.58], [2.58, 3.41, 2.42], [4.63, 10.6, 6.7], [8.31, 2.18, 2.6], [10.24, 2.8, 6.73], [5.85, 5.2, 1.64], [7.3, 5.87, 13.35], [11.08, 6.77, 12.3], [14.71, 7.36, 11.26]], "Sb": [[3.67, 6.81, 12.97], [7.14, 10.5, 14.34], [8.42, 12.96, 2.69], [3.52, 14.58, 7.18], [2.79, 7.79, 1.17], [0.48, 7.52, 5.07], [14.6, 3.51, 5.36], [0.68, 14.88, 13.3], [4.82, 13.15, 11.27], [3.42, 4.43, 6.41], [13.0, 10.65, 4.97], [13.2, 14.58, 10.38]], "Se": [[2.08, 5.84, 14.86], [4.71, 0.46, 5.16], [13.65, 8.08, 6.59], [6.97, 1.08, 13.51], [3.17, 12.39, 5.81]], "Te": [[11.58, 8.03, 2.76], [5.2, 4.57, 12.32], [14.13, 5.53, 14.57], [12.02, 1.81, 13.66], [5.46, 7.71, 15.19], [7.97, 4.16, 0.08], [12.55, 12.92, 3.24], [8.79, 0.46, 4.74], [3.25, 5.88, 3.28], [11.06, 11.47, 11.23], [9.15, 8.62, 10.57], [14.32, 12.21, 1.18], [12.78, 5.94, 10.36], [4.69, 13.0, 14.09], [0.72, 15.05, 10.41], [1.3, 11.66, 2.85], [5.42, 8.91, 10.85], [14.26, 11.28, 12.18], [6.09, 3.38, 3.72], [12.71, 14.24, 13.17], [6.98, 11.33, 10.75], [2.82, 9.73, 10.53], [6.81, 2.94, 7.81], [10.09, 1.87, 9.48], [14.21, 0.79, 7.35], [14.53, 5.59, 3.4], [3.21, 0.88, 13.44], [7.13, 10.52, 1.94], [6.94, 12.39, 5.05], [12.73, 12.23, 7.32], [1.22, 2.85, 13.21], [14.81, 9.67, 9.95], [1.71, 6.02, 10.68], [11.3, 0.86, 1.01], [2.58, 8.92, 7.78], [12.26, 4.55, 7.16], [15.25, 15.22, 1.25], [4.17, 2.8, 8.66], [11.68, 0.66, 5.91], [2.47, 14.41, 2.07], [1.97, 2.24, 4.68], [8.92, 11.62, 6.93], [1.01, 3.26, 10.41], [9.16, 13.62, 10.94], [7.28, 5.46, 5.5], [4.65, 7.11, 7.21], [0.49, 14.56, 5.58], [4.19, 9.15, 4.42], [12.74, 2.13, 10.37], [0.26, 12.03, 6.88], [8.98, 12.79, 14.42], [6.22, 14.01, 8.15], [9.17, 8.43, 14.48], [15.2, 9.06, 2.68], [9.27, 4.82, 11.57], [9.93, 14.44, 8.32], [14.08, 8.15, 13.69], [10.97, 9.93, 8.8], [4.6, 2.47, 1.14], [4.21, 10.96, 2.28], [0.79, 5.08, 7.26], [12.3, 3.0, 2.43], [7.41, 7.08, 3.22], [1.33, 12.01, 13.59], [0.42, 2.87, 1.07], [6.51, 0.19, 11.02], [11.41, 4.84, 14.38], [10.15, 9.89, 4.72], [8.37, 6.28, 9.31], [9.83, 7.83, 6.66], [10.05, 4.2, 3.61], [11.22, 9.73, 0.58], [6.4, 14.79, 1.93]]}}, "density": {"method": "The volume that VASP's r²SCAN+rVV10 gave after the learned potential's quench.", "known_error": "It was about 4% under the measured density in 32 chalcogenide glasses and films.", "g_per_cm3": 5.63}, "thermal_conductivity": {"method": "Calculated by the harmonic theory of Allen and Feldman, in r²SCAN+rVV10 without spin, by our plane-wave PAW DFT code. That relaxed the cell's atoms again at its volume, to 0.003 eV/Å, and found its force constants by perturbation theory, at 300 eV and Γ. They were interpolated to 4×4×4 wavevectors. The long-ranged forces of the Born charges are left out in this cell, where the filled and empty levels at that k-point, which may be a defect's, lie within 0.5 eV, and the levels there are smeared by 0.05 eV. A mode's diffusivity sums its couplings to the others by the heat flux, and we gave that sum's delta function a Gaussian's standard deviation of 0.26 meV, which is four spacings of the lower half of the modes. The modes have Bose–Einstein statistics, and the structure is frozen at every temperature. Anharmonicity, the long free paths of sound waves, any electrons' heat and a film's interfaces are left out.", "known_error": "It usually reads low, and it failed its check on changes. For about 35 chalcogenide glasses and films at room temperature, it gave a median of about 0.75 of the measured value, and 0.6 to 1.15 for eight in ten. Most bulk selenides read about 0.7, as did Ge₂Sb₂Te₅, the best-measured film, while one laboratory's films and two Te-rich glasses mostly read high. It followed the changes among bulk Ge–Ga–Se glasses, but among like tellurides it did worse than assuming none. Other temperatures are unchecked, and many such glasses soften or crystallise below 600 K.", "at_300_k_w_per_m_k": 0.133, "along_x_y_and_z_at_300_k_w_per_m_k": [0.134, 0.14, 0.126], "by_temperature_w_per_m_k": {"100 K": 0.126, "150 K": 0.13, "200 K": 0.132, "250 K": 0.133, "300 K": 0.133, "400 K": 0.134, "500 K": 0.134, "600 K": 0.134}}, "run_times": ["r²SCAN+rVV10 relaxation, perturbation theory and Allen–Feldman sums in our DFT code (102 atoms): 3,600 s on 16 vCPUs (AMD EPYC)."]}